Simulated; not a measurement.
{"formula": "CaAgBiS3", "space_group": "P2_1/m", "property": "Bader charges", "method": {"name": "r²SCAN, with Bader's analysis of the density", "program": "our DFT code", "known_error": "In our tests on over 100 crystals, our DFT code's and VASP's mean charges of an element differed by 0.01 e in the median, and by about 0.3 e at most, in perchlorates, where our DFT code's match a calculation with all the electrons."}, "notes": ["Sites are numbered by element in the order of the structure's list, and are given only where an element's atoms differ by 0.05 e or more.", "A Bader charge is not an oxidation state: in a salt it's usually smaller, and in an alloy it also counts how the atoms share the space.", "Our own script averages the atoms' charges, and gives any maximum of the density on a bond between two like atoms of a non-metal or metalloid to those atoms.", "The values leave out spin–orbit coupling.", "The remaining notes are on the crystal's structure and ground state.", "r²SCAN puts Cu's and Ag's filled d levels too high, so such a compound's gap is typically 0.6 to 1.1 eV too narrow, and can close.", "With spin–orbit coupling a gap in r²SCAN is usually too narrow, so it needn't be nearer the real one than the gap without."], "values": {"mean_charges_e": {"Ag": 0.26, "Ca": 1.55, "Bi": 1.37, "S": -1.06}, "charges_of_unlike_sites_e": {"S1": -1.1, "S2": -1.09, "S3": -1.0}, "mean_basin_volumes_Å3": {"Ag": 18.3, "Ca": 14.2, "Bi": 21.3, "S": 29.0}}, "structure": {"cell": {"a": 8.244, "b": 3.981, "c": 8.778, "beta": 102.09}, "sites": [["Ag", "2e", 0.0972, 0.25, 0.0843], ["Ca", "2e", 0.186, 0.25, 0.7346], ["Bi", "2e", 0.6709, 0.25, 0.6654], ["S", "2e", 0.0979, 0.25, 0.3795], ["S", "2e", 0.5812, 0.25, 0.3478], ["S", "2e", 0.754, 0.25, 0.0151]], "relaxed_in": "r²SCAN", "starting_structure": "a calculated one from the Alexandria database"}, "ground_state": {"method": "r²SCAN", "program": "our DFT code", "energy_above_hull_meV_per_atom": 97, "magnetic_order": "none"}, "run_times": {"this_property": ["Our DFT code, r²SCAN single point with Bader charges (12 atoms, 150 k-points): 20 s on 4 vCPUs (AMD EPYC)."]}}